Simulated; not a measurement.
{"formula": "CoFeSe2", "space_group": "P-4m2", "property": "relaxed structure and formation energy", "method": {"name": "r²SCAN+rVV10", "program": "dft", "known_error": "On layered crystals in our tests, it missed measured formation enthalpies by 0.08 eV per atom and volumes by 1.9% on average. Its competing phases and elements may have used one too. Put on one zero, their energies agreed within 0.13 meV per atom in nine of ten, but about one magnetic run in fifty ended in another state."}, "notes": ["A learned potential took the relaxation's first steps, and DFT finished it. No distortion of lower symmetry was looked for, except any that an order of spins or orbitals brings, so the crystal may be unstable against one.", "The hull is built from a list of measured and predicted phases of these elements, in the same method. Most of those were relaxed by a learned potential and then loosely by DFT, which in a few left the potential's cell as it was.", "In our tests the cohesive energies of 22 transition metals missed by 0.4 eV per atom on average, and a compound carries its elements' errors in proportion.", "Its gap is called direct or indirect in the zone of the magnetic cell, which is 4 times as large as the crystal's primitive cell and folds its bands.", "r²SCAN's large moments can open a gap in a chalcogenide or pnictide of Fe, Co or Ni that is really a metal, as FeSe is, though a real gap may also be over twice as wide.", "r²SCAN+rVV10 can choose the wrong magnetic order, or give one to a crystal that really has none."], "caution": "Some of these results are doubtful; see the notes after them.", "structure": {"cell": {"a": 3.819, "c": 5.555}, "sites": [["Co", "1a", 0, 0, 0], ["Fe", "1b", 0.5, 0.5, 0], ["Se", "2g", 0, 0.5, 0.2643]], "relaxed_in": "r²SCAN+rVV10", "before_relaxation": {"source": "a calculated one from the Alexandria database", "space_group": "P-4m2", "cell": {"a": 3.678, "c": 5.831}, "sites": [["Co", "1a", 0, 0, 0], ["Fe", "1b", 0.5, 0.5, 0], ["Se", "2g", 0, 0.5, 0.2375]]}}, "values": {"formation_energy_eV_per_atom": -0.318, "energy_above_hull_meV_per_atom": 36, "cohesive_energy_eV_per_atom": 4.15, "band_gap_eV": 0.62, "gap_is_direct": false, "least_direct_gap_eV": 0.7, "density_g_per_cm3": 5.59, "volume_Å3_per_atom": 20.25, "magnetic_order": "antiferromagnetic", "kind_of_order_is_decided_in_this_method": true, "net_moment_μB_per_formula_unit": 0.0, "dimensions_of_bonding": 2, "is_polar": false, "nearest_neighbours_Å": {"Co–Se": 2.41, "Fe–Se": 2.41}, "neighbours": {"Co": "4 Se at 2.41 Å and 4 Fe at 2.70 Å [CoSe₄ tetrahedron, angles 105 to 112°]", "Fe": "4 Se at 2.41 Å and 4 Co at 2.70 Å [FeSe₄ tetrahedron, angles 105 to 112°]", "Se": "2 Co at 2.41 Å and 2 Fe at 2.41 Å"}, "shortest_distances_of_other_pairs_Å": {"Co–Co": 3.82, "Fe–Fe": 3.82}, "lowest_mixture_of_other_formulas": [{"formula": "Co3Se4", "space_group": "Fd-3m", "share_of_atoms": 0.452, "formation_energy_eV_per_atom": -0.346, "structure_is_from": "the Materials Project"}, {"formula": "Fe4Se5", "space_group": "P4/n", "share_of_atoms": 0.435, "formation_energy_eV_per_atom": -0.396, "structure_is_from": "our own calculations"}, {"formula": "FeCo", "space_group": "Pm-3m", "share_of_atoms": 0.113, "formation_energy_eV_per_atom": -0.218, "structure_is_from": "the Materials Project"}], "energy_above_that_mixture_meV_per_atom": 36}, "notes_on_the_results": {"notes": ["Through its 4 Se, Co shares edges with 4 Fe, and corners with 4 Co (Co–Se–Co 105°). Through its 4 Se, Fe shares edges with 4 Co, and corners with 4 Fe (Fe–Se–Fe 105°).", "The strongest bonds, judged by their lengths, form layers, and the shortest contact between those is Se–Se at 3.76 Å.", "The formation energy is relative to ferromagnetic fcc Co (lower in r²SCAN+rVV10 than its usual form), ferromagnetic bcc Fe and trigonal Se.", "Learned potentials relaxed some other structures of this formula and put them higher, and DFT didn't calculate them, so one may still be lower.", "In its magnetic order, a distortion strains the crystal by up to 1.7% and shifts atoms by up to 0.10 Å, which is averaged out in the structure that is given. Before that averaging, Fe has 4 Se (2 at 2.39, 1 at 2.41 and 1 at 2.44 Å); Co has 4 Se (2 at 2.38 and 2 at 2.44 Å)."]}, "run_times": {"relaxation_and_ground_state": ["The learned potential PET-OMat, first guess at the structure, which DFT may not use (4 atoms): 9 s on 4 vCPUs (Intel Xeon).", "r²SCAN+rVV10 single point (4 atoms, 128 k-points, spin-polarised): 81 s on 4 vCPUs (AMD EPYC).", "r²SCAN+rVV10 single point (16 atoms, 144 k-points, spin-polarised, light settings): 1.8 min on 16 vCPUs (AMD EPYC).", "r²SCAN+rVV10 relaxation, 16 runs (spin-polarised): from 11 s (8 atoms, 256 k-points, 2 steps) to 1.7 min (16 atoms, 128 k-points, 9 steps) on 16 vCPUs (AMD EPYC), summing to 11 min.", "r²SCAN+rVV10 relaxation (4 atoms, 490 k-points, 8 steps): 20 s on 4 vCPUs (AMD EPYC).", "r²SCAN+rVV10 single point, 16 runs (light settings): from 9 s (4 atoms, 576 k-points) to 24 s (8 atoms, 250 k-points, spin-polarised) on 4 vCPUs (AMD EPYC), summing to 4.8 min.", "r²SCAN+rVV10 single point, 13 runs (spin-polarised): from 7 s (8 atoms, 288 k-points, light settings) to 50 s (16 atoms, 300 k-points) on 16 vCPUs (AMD EPYC), summing to 4.0 min.", "r²SCAN+rVV10 single point with band energies, 3 runs (16 atoms, 128 k-points, spin-polarised): from 31 s (bands at 18 k-points) to 54 s (bands at 76 k-points) on 16 vCPUs (AMD EPYC), summing to 1.9 min.", "Together these used 5.3 vCPU-hours."]}}